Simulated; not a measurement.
{"formula": "Ba3Ag9Au2", "space_group": "Immm", "property": "electric field gradients and quadrupole couplings", "method": {"name": "r²SCAN", "program": "dft", "known_error": "These runs use's own PAW data, which differ from the ground state's."}, "notes": ["The gradients are for atoms at rest. Vzz is the tensor's principal value of largest size. A coupling is the size of eQVzz/h, for the isotope's tabulated quadrupole moment Q (Stone, IAEA, INDC(NDS)-0833, 2021). A site's number counts its element's sites in the structure's order.", "Spin–orbit coupling is left out, which can move the gradients at and beside Au. In our tests it moved some heavy elements' by next to nothing, and Bi's in Bi₂Se₃ by over half."], "caution": "Some of these results are doubtful; see the notes after them.", "values": {"sites": {"Ba1": {"Vzz_1e21_V_per_m2": -3.46, "asymmetry": 0.96, "isotope": "137Ba", "quadrupole_coupling_size_MHz": 19.8, "highest_NQR_line_MHz": 11.3}, "Ba2": {"Vzz_1e21_V_per_m2": 2.99, "asymmetry": 0.77, "isotope": "137Ba", "quadrupole_coupling_size_MHz": 17.0, "highest_NQR_line_MHz": 9.32}, "Ag1": {"Vzz_1e21_V_per_m2": -9.57, "asymmetry": 0.06}, "Ag2": {"Vzz_1e21_V_per_m2": 10.1, "asymmetry": 0.05}, "Ag3": {"Vzz_1e21_V_per_m2": -2.25, "asymmetry": 0.88}, "Au": {"Vzz_1e21_V_per_m2": 18.5, "asymmetry": 0.14, "Vzz_axis": "along b", "isotope": "197Au", "quadrupole_coupling_size_MHz": 244, "highest_NQR_line_MHz": 122}}}, "structure": {"cell": {"a": 4.767, "b": 10.143, "c": 14}, "sites": [["Ba", "2a", 0, 0, 0], ["Ba", "4i", 0, 0, 0.3178], ["Ag", "2d", 0.5, 0, 0.5], ["Ag", "8l", 0, 0.2763, 0.1197], ["Ag", "8l", 0, 0.3542, 0.319], ["Au", "4h", 0, 0.2282, 0.5]], "relaxed_in": "r²SCAN", "starting_structure": "a calculated one from the Alexandria database"}, "ground_state": {"method": "r²SCAN", "program": "dft", "energy_above_hull_meV_per_atom": 61, "magnetic_order": "none"}, "notes_on_the_results": {"notes": ["By Löwdin's projections in the DFT code, Au's d orbitals hold 9.77 electrons, and dxy + dx²−y² − (dxz + dyz)/2 − dz² is −0.01, with z along the axis of Vzz. These counts move charge from anions to cations, so they compare only between sites with like neighbours, and to about 0.03 electron. A positive imbalance makes Vzz more positive, but uneven p orbitals, which aren't counted, often outweigh it.", "The gradient at Au is less sure than the known error says. Those of linear gold(I) were 11 to 38% too small, and those of square-planar gold(III) up to 1.9 mm/s off, most of all where the measured one is near zero.", "At Ba1, Ba2, Ag1, Ag2 and Ag3, a coarser mesh of k-points may change the gradient by up to a quarter, or by 0.04 × 10²¹ V/m² where it is small.", "Where the asymmetry is near 1, Vzz's sign and axis say little."]}, "run_times": {"this_property": ["r²SCAN single point with electric field gradients (14 atoms, 640 k-points): 3.8 min on 4 vCPUs (Intel Xeon).", "r²SCAN single point with electric field gradients on a coarser k-mesh as a check (14 atoms, 288 k-points): 1.7 min on 4 vCPUs (Intel Xeon).", "r²SCAN single point (14 atoms, 288 k-points): 35 s on 16 vCPUs (Intel Xeon).", "Together these used 31 vCPU-minutes."]}}